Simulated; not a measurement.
{"formula": "Ag2Zn", "space_group": "C2/c", "property": "plasma frequency and Fermi velocity", "method": {"name": "r²SCAN", "program": "The DFT code and BoltzTraP2 26.3.1", "known_error": "In our tests on 28 metals, its plasma frequencies missed the measured ones by 13% in the median and were mostly too high, most of all in the magnets Fe and FeSn, at 1.7 and 2.6 times the measured."}, "notes": ["BoltzTraP2 interpolated the bands from 608 irreducible k-points. The sums over the Fermi surface are at 300 K, without spin–orbit coupling. The plasma frequency is Drude's, unscreened. All electrons are taken to have one mean free path λ, which isn't calculated. Correlations that make electrons heavier are left out."], "structure": {"cell": {"a": 8.35, "b": 4.963, "c": 5.583, "beta": 122.91}, "sites": [["Ag", "8f", 0.1697, 0.0929, 0.2501], ["Zn", "4e", 0, 0.5902, 0.25]], "relaxed_in": "r²SCAN", "starting_structure": "a guess, made by putting other elements into another crystal's structure, and relaxing or resizing it with learned potentials"}, "values": {"plasma_frequency_eV": 8.07, "rms_fermi_velocity_1e5_m_per_s": 12.8, "resistivity_times_mean_free_path_1e-16_ohm_m2": 10.2, "lowest_plasma_frequency_eV": 7.67, "highest_plasma_frequency_eV": 8.68, "resistivity_times_mean_free_path_along_best_axis_1e-16_ohm_m2": 9.23, "resistivity_times_mean_free_path_along_worst_axis_1e-16_ohm_m2": 11.0}, "ground_state": {"method": "r²SCAN", "program": "dft", "energy_above_hull_meV_per_atom": 21, "magnetic_order": "none"}, "notes_on_the_results": {"notes": ["The plasma frequency is 8.68 eV at 16° from [101], 7.81 at 10° from [10−1] and 7.67 along b, with a root mean square of 8.07. On their own k-mesh, these sums have 0.25 states per eV and atom at the Fermi level.", "The resistivity times λ is 9.23 × 10⁻¹⁶ Ω m² at 18° from the normal to the bc plane, 10.6 at 18° from c and 11.0 along b, with a harmonic mean of 10.2.", "The remaining notes are on the crystal's structure and ground state.", "The crystal lies 21 meV per atom above another structure of this formula, one from Alexandria in space group P-62m."]}, "run_times": {"this_property": ["r²SCAN single point with band energies (6 atoms, 448 k-points, bands at 226 k-points): 35 s on 4 vCPUs (Intel Xeon).", "r²SCAN single point with band energies, 2 runs (6 atoms, 448 k-points): 10 s (bands at 608 k-points) and 11 s (bands at 320 k-points) on 16 vCPUs (Intel Xeon).", "BoltzTraP2, band interpolation and Boltzmann transport, 2 runs (6 atoms, 4 bands): 9 s (226 irreducible k-points) and 13 s (608 irreducible k-points) on 4 vCPUs (AMD EPYC).", "Together these used 9.4 vCPU-minutes."]}}